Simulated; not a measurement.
{"formula": "BaLaCuSe3", "space_group": "Cmcm", "property": "effective masses", "method": {"name": "r²SCAN+rVV10 without spin–orbit coupling or phonons, as the bare bands' conductivity masses, averaged over each edge's carriers at 300 K", "program": "The DFT code and BoltzTraP2 26.3.1", "known_error": "In our tests against HSE06 with spin–orbit coupling, r²SCAN's mean masses were 8% off for the electrons of 12 semiconductors and 13% off for the holes of nine, which were mostly too light."}, "notes": ["A carrier's mass is the harmonic mean over directions.", "The distance to the next band is the least at one k-point, among the states within 0.1 eV of the edge.", "Coordinates of k are in the reciprocal axes of the conventional cell.", "The remaining notes are on the crystal's structure and ground state.", "r²SCAN+rVV10 puts Cu's and Ag's filled d levels too high, so such a compound's gap is typically 0.6 to 1.1 eV too narrow, and can close."], "structure": {"cell": {"a": 4.277, "b": 13.887, "c": 11.127}, "sites": [["Ba", "4c", 0, 0.2545, 0.25], ["La", "4a", 0, 0, 0], ["Cu", "4c", 0, 0.5333, 0.25], ["Se", "4c", 0, 0.9312, 0.25], ["Se", "8f", 0, 0.3606, 0.5731]], "relaxed_in": "r²SCAN+rVV10", "starting_structure": "a calculated one from the Open Quantum Materials Database"}, "values": {"electron_mass_mₑ": 0.63, "electron_masses_by_direction_mₑ": {"along a": 0.4, "along b": 0.83, "along c": 0.96}, "electron_density_of_states_mass_mₑ": 0.68, "effective_density_of_conduction_states_at_300_K_per_cm3": 1.4e+19, "conduction_bottom_at": "zone-boundary point k = (0, 1, 0)", "distance_to_the_next_conduction_band_eV": 0.44, "hole_mass_mₑ": 1.2, "hole_masses_by_direction_mₑ": {"along a": 0.78, "along b": 1.4, "along c": 1.8}, "hole_density_of_states_mass_mₑ": 1.3, "effective_density_of_valence_states_at_300_K_per_cm3": 3.6e+19, "valence_top_at": "Γ", "distance_to_the_next_valence_band_eV": 0.01}, "ground_state": {"method": "r²SCAN+rVV10", "program": "dft", "energy_above_hull_meV_per_atom": 0, "magnetic_order": "none"}, "run_times": {"this_property": ["r²SCAN+rVV10 single point with band energies, 6 runs (12 atoms, 40 k-points): from 11 s (bands at 54 k-points) to 34 s (bands at 224 k-points) on 16 vCPUs (AMD EPYC), summing to 2.1 min.", "BoltzTraP2, band interpolation and Boltzmann transport (12 atoms, 7 bands, 444 irreducible k-points): 18 s on 4 vCPUs (AMD EPYC).", "Together these used 35 vCPU-minutes."]}}